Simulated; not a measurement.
{"formula": "KSn4(PO4)3", "space_group": "R3c", "property": "Raman spectrum", "method": {"name": "harmonic modes at Γ, from force constants, Born charges and Raman tensors by perturbation theory in r²SCAN, with Placzek's formula for a powder's areas at 532 nm and 300 K, off resonance", "program": "The DFT code, with our own scripts for the modes, their symmetries and their areas", "known_error": "In our tests on 40 insulators, half of 110 measured Raman lines were met within 1.4%, and nine in ten within 7%; the line of largest area was the one that is measured strongest in 8 of 10 crystals (whose spectra we took from memory), and no efficiency was set against a measured one."}, "notes": ["Strongest means of largest area. Widths aren't calculated, and a narrow line may stand taller.", "Only a few kinds of bond are examined in naming a mode's motion, so it may also stretch others.", "Stability away from Γ wasn't calculated.", "The values leave out spin–orbit coupling.", "The remaining notes are on the crystal's structure and ground state.", "The gap in r²SCAN is typically 20 to 30% too narrow, by our tests."], "caution": "Some of these results are doubtful; see the notes after them.", "structure": {"cell": {"a": 9.829, "c": 24.57}, "sites": [["K", "6a", 0, 0, -0.0007], ["Sn", "6a", 0, 0, 0.1492], ["Sn", "18b", 0.1593, 0.409, 0.453], ["P", "18b", 0.005, 0.4703, 0.2494], ["O", "18b", 0.0114, 0.4681, 0.6932], ["O", "18b", 0.0381, 0.2504, 0.9137], ["O", "18b", 0.1119, 0.3712, 0.1266], ["O", "18b", 0.1673, 0.4907, 0.2634]], "relaxed_in": "r²SCAN", "starting_structure": "a measured one from the Crystallography Open Database"}, "values": {"lines_allowed_by_symmetry": 58, "strongest_line_cm-1": 124, "strongest_line_percent_of_area": 18, "strongest_line_efficiency_1e-9_per_cm_per_sr": 110, "total_efficiency_1e-9_per_cm_per_sr": 620, "lines": [{"frequency_cm-1": 21, "symmetry": "E", "area_percent_of_strongest": null, "kinetic_energy_and_motion": "Sn 72%, O 18%"}, {"frequency_cm-1": 23, "symmetry": "A1", "area_percent_of_strongest": null, "kinetic_energy_and_motion": "Sn 70%, O 21%"}, {"frequency_cm-1": 35, "symmetry": "E", "area_percent_of_strongest": null, "kinetic_energy_and_motion": "Sn 73%, O 20%"}, {"frequency_cm-1": 49, "symmetry": "E", "area_percent_of_strongest": null, "kinetic_energy_and_motion": "Sn 63%, O 28%"}, {"frequency_cm-1": 63, "symmetry": "E", "area_percent_of_strongest": 24, "kinetic_energy_and_motion": "Sn 58%, O 33%"}, {"frequency_cm-1": 84, "symmetry": "E", "area_percent_of_strongest": 15, "kinetic_energy_and_motion": "O 52%, Sn 36%"}, {"frequency_cm-1": 86, "symmetry": "A1", "area_percent_of_strongest": 29, "kinetic_energy_and_motion": "O 54%, Sn 40%"}, {"frequency_cm-1": 104, "symmetry": "E", "area_percent_of_strongest": 1, "kinetic_energy_and_motion": "Sn 77%"}, {"frequency_cm-1": 106, "symmetry": "A1", "area_percent_of_strongest": 2, "kinetic_energy_and_motion": "K 52%, O 36%"}, {"frequency_cm-1": 110, "symmetry": "E", "area_percent_of_strongest": 3, "kinetic_energy_and_motion": "Sn 43%, O 34%, K 20%"}, {"frequency_cm-1": 120, "symmetry": "E", "area_percent_of_strongest": 2, "kinetic_energy_and_motion": "Sn 73%, O 21%"}, {"frequency_cm-1": 124, "symmetry": "A1", "area_percent_of_strongest": 100, "kinetic_energy_and_motion": "Sn 78%, O 22%"}, {"frequency_cm-1": 131, "symmetry": "A1", "area_percent_of_strongest": 7, "kinetic_energy_and_motion": "Sn 44%, O 43%"}, {"frequency_cm-1": 135, "symmetry": "E", "area_percent_of_strongest": 25, "kinetic_energy_and_motion": "O 46%, Sn 39%"}, {"frequency_cm-1": 149, "symmetry": "E", "area_percent_of_strongest": 1, "kinetic_energy_and_motion": "O 59%, K 27%"}, {"frequency_cm-1": 151, "symmetry": "E", "area_percent_of_strongest": 5, "kinetic_energy_and_motion": "O 50%, Sn 27%"}, {"frequency_cm-1": 157, "symmetry": "E", "area_percent_of_strongest": 6, "kinetic_energy_and_motion": "K 46%, O 30%, Sn 20%"}, {"frequency_cm-1": 158, "symmetry": "A1", "area_percent_of_strongest": 6, "kinetic_energy_and_motion": "O 37%, Sn 29%, K 28%"}, {"frequency_cm-1": 170, "symmetry": "E", "area_percent_of_strongest": 3, "kinetic_energy_and_motion": "K 42%, O 41%"}, {"frequency_cm-1": 179, "symmetry": "E", "area_percent_of_strongest": 2, "kinetic_energy_and_motion": "O 71%"}, {"frequency_cm-1": 196, "symmetry": "E", "area_percent_of_strongest": "<1", "kinetic_energy_and_motion": "O 66%, P 19%; shifts PO₄ groups"}, {"frequency_cm-1": 198, "symmetry": "A1", "area_percent_of_strongest": 1, "kinetic_energy_and_motion": "O 77%, P 17%"}, {"frequency_cm-1": 250, "symmetry": "A1", "area_percent_of_strongest": 5, "kinetic_energy_and_motion": "O 58%, Sn 25%, P 17%"}, {"frequency_cm-1": 259, "symmetry": "E", "area_percent_of_strongest": "<1", "kinetic_energy_and_motion": "O 69%, Sn 19%"}, {"frequency_cm-1": 266, "symmetry": "E", "area_percent_of_strongest": 5, "kinetic_energy_and_motion": "O 63%, Sn 20%, P 17%"}, {"frequency_cm-1": 278, "symmetry": "E", "area_percent_of_strongest": "<1", "kinetic_energy_and_motion": "O 66%, Sn 17%, P 16%"}, {"frequency_cm-1": 291, "symmetry": "E", "area_percent_of_strongest": 5, "kinetic_energy_and_motion": "O 66%, Sn 19%"}, {"frequency_cm-1": 300, "symmetry": "A1", "area_percent_of_strongest": 21, "kinetic_energy_and_motion": "O 63%, Sn 21%, P 16%"}, {"frequency_cm-1": 305, "symmetry": "E", "area_percent_of_strongest": 17, "kinetic_energy_and_motion": "O 85%; turns PO₄ groups"}, {"frequency_cm-1": 310, "symmetry": "E", "area_percent_of_strongest": 28, "kinetic_energy_and_motion": "O 76%, Sn 16%"}, {"frequency_cm-1": 312, "symmetry": "A1", "area_percent_of_strongest": 70, "kinetic_energy_and_motion": "O 83%; turns PO₄ groups"}, {"frequency_cm-1": 377, "symmetry": "E", "area_percent_of_strongest": 5, "kinetic_energy_and_motion": "O 97%; bends PO₄ groups"}, {"frequency_cm-1": 393, "symmetry": "E", "area_percent_of_strongest": 1, "kinetic_energy_and_motion": "O 92%; bends PO₄ groups"}, {"frequency_cm-1": 427, "symmetry": "A1", "area_percent_of_strongest": 49, "kinetic_energy_and_motion": "O 93%; bends PO₄ groups"}, {"frequency_cm-1": 445, "symmetry": "E", "area_percent_of_strongest": 1, "kinetic_energy_and_motion": "O 93%; bends PO₄ groups"}, {"frequency_cm-1": 451, "symmetry": "E", "area_percent_of_strongest": 2, "kinetic_energy_and_motion": "O 92%; bends PO₄ groups"}, {"frequency_cm-1": 455, "symmetry": "A1", "area_percent_of_strongest": 27, "kinetic_energy_and_motion": "O 93%; bends PO₄ groups"}, {"frequency_cm-1": 562, "symmetry": "E", "area_percent_of_strongest": 2, "kinetic_energy_and_motion": "O 73%, P 26%; bends PO₄ groups"}, {"frequency_cm-1": 565, "symmetry": "E", "area_percent_of_strongest": "<1", "kinetic_energy_and_motion": "O 73%, P 25%; bends PO₄ groups"}, {"frequency_cm-1": 572, "symmetry": "A1", "area_percent_of_strongest": 1, "kinetic_energy_and_motion": "O 74%, P 24%; bends PO₄ groups"}, {"frequency_cm-1": 579, "symmetry": "E", "area_percent_of_strongest": 1, "kinetic_energy_and_motion": "O 75%, P 24%; bends PO₄ groups"}, {"frequency_cm-1": 580, "symmetry": "A1", "area_percent_of_strongest": 2, "kinetic_energy_and_motion": "O 74%, P 24%; bends PO₄ groups"}, {"frequency_cm-1": 585, "symmetry": "E", "area_percent_of_strongest": 5, "kinetic_energy_and_motion": "O 74%, P 23%; bends PO₄ groups"}, {"frequency_cm-1": 592, "symmetry": "A1", "area_percent_of_strongest": "<1", "kinetic_energy_and_motion": "O 74%, P 25%; bends PO₄ groups"}, {"frequency_cm-1": 593, "symmetry": "E", "area_percent_of_strongest": "<1", "kinetic_energy_and_motion": "O 75%, P 24%; bends PO₄ groups"}, {"frequency_cm-1": 598, "symmetry": "E", "area_percent_of_strongest": "<1", "kinetic_energy_and_motion": "O 76%, P 23%; bends PO₄ groups"}, {"frequency_cm-1": 964, "symmetry": "E", "area_percent_of_strongest": "<1", "kinetic_energy_and_motion": "O 95%; stretches P–O"}, {"frequency_cm-1": 967, "symmetry": "E", "area_percent_of_strongest": "<1", "kinetic_energy_and_motion": "O 97%; stretches P–O symmetrically"}, {"frequency_cm-1": 969, "symmetry": "A1", "area_percent_of_strongest": 25, "kinetic_energy_and_motion": "O 95%; stretches P–O"}, {"frequency_cm-1": 988, "symmetry": "E", "area_percent_of_strongest": 5, "kinetic_energy_and_motion": "O 60%, P 40%; stretches P–O antisymmetrically"}, {"frequency_cm-1": 989, "symmetry": "A1", "area_percent_of_strongest": 4, "kinetic_energy_and_motion": "O 62%, P 38%; stretches P–O antisymmetrically"}, {"frequency_cm-1": 993, "symmetry": "E", "area_percent_of_strongest": 4, "kinetic_energy_and_motion": "O 58%, P 42%; stretches P–O antisymmetrically"}, {"frequency_cm-1": 995, "symmetry": "E", "area_percent_of_strongest": 3, "kinetic_energy_and_motion": "O 63%, P 37%; stretches P–O antisymmetrically"}, {"frequency_cm-1": 998, "symmetry": "A1", "area_percent_of_strongest": 2, "kinetic_energy_and_motion": "O 60%, P 40%; stretches P–O antisymmetrically"}, {"frequency_cm-1": 1007, "symmetry": "E", "area_percent_of_strongest": 2, "kinetic_energy_and_motion": "O 59%, P 41%; stretches P–O antisymmetrically"}, {"frequency_cm-1": 1055, "symmetry": "E", "area_percent_of_strongest": 7, "kinetic_energy_and_motion": "O 58%, P 42%; stretches P–O antisymmetrically"}, {"frequency_cm-1": 1055, "symmetry": "A1", "area_percent_of_strongest": 1, "kinetic_energy_and_motion": "O 58%, P 42%; stretches P–O antisymmetrically"}, {"frequency_cm-1": 1061, "symmetry": "E", "area_percent_of_strongest": "<1", "kinetic_energy_and_motion": "O 59%, P 41%; stretches P–O antisymmetrically"}], "optical_modes_by_where_symmetry_allows_them": {"Raman and infrared": "19A1 + 39E", "neither Raman nor infrared": "20A2"}, "mean_electronic_permittivity": 3.28}, "ground_state": {"method": "r²SCAN", "program": "dft", "energy_above_hull_meV_per_atom": 0, "magnetic_order": "none"}, "notes_on_the_results": {"notes": ["Its lines under 50 cm⁻¹ aren't counted among the strongest, in the shares or in the efficiencies. They lie close to the laser's own line, and their areas go nearly as the inverse square of an unsure frequency. As calculated, and in percent of the strongest line above 50 cm⁻¹, those areas are 14 at 21, 39 at 23, 3 at 35 and 2 at 49 cm⁻¹.", "The line at 312 cm⁻¹ is 70% as strong as the strongest, so the calculation's error could make them change places.", "In the vibration at 124 cm⁻¹, with the largest move of an atom taken as 0.1 Å, the first-order changes of length include −0.01 to +0.03 Å for K–O (2.79 to 3.11 Å long, and changing most at 2.93).", "For the three strongest lines above 50 cm⁻¹, the sites with at least 15% of the kinetic energy are: Sn2 (64%) in the A1 line at 124 cm⁻¹; O1 (25%), O2 (22%) and O3 (21%) in the A1 line at 312 cm⁻¹; O3 (30%), O4 (25%) and O1 (24%) in the A1 line at 427 cm⁻¹. An element's sites are numbered in the structure's order.", "Polar modes are given at their transverse frequencies, with only the Raman area that is scattered within about 15 cm⁻¹ of those. Their longitudinal and oblique waves scatter at other frequencies, up to 1114 cm⁻¹, and are left out of the lines, the total and the shares."]}, "run_times": {"this_property": ["r²SCAN DFPT Γ-point phonons, permittivity and Born charges with their ground state (40 atoms, 16 k-points, further k-points of its own for the field's response): 5.3 min on 16 vCPUs (Intel Xeon).", "r²SCAN DFPT Raman tensors and χ⁽²⁾ with their ground state (40 atoms, 2×2×2 k-mesh, further k-points of its own for the field's response): 4.8 min on 16 vCPUs (Intel Xeon).", "Together these used 2.7 vCPU-hours."]}}